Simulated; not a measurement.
{"formula": "Lu2MgSe4", "space_group": "Fd-3m", "property": "lattice thermal conductivity", "of": {"temperature_K": 600}, "method": {"name": "the phonons' Boltzmann equation with three-phonon, four-phonon and isotope scattering, and wave-like tunnelling between branches, on forces from r²SCAN+rVV10", "program": "The DFT code, phono3py 4.13 and FourPhonon 1.3, with our own scripts for the force constants", "known_error": "In our test of r²SCAN near 300 K on 44 crystals that are bonded in three dimensions, it lay typically 13% above single crystals' measured values and 50% above polycrystals', and one in ten was off by a factor of 2."}, "notes": ["The crystal is taken as perfectly ordered, and any mixing of its elements on one kind of site, as in a solid solution, would usually lower the conductivity, and greatly if their masses differ widely.", "The conductivity is a mean over directions, for the perfect lattice as it is at 0 K, whether or not that survives to this temperature.", "The force constants were fitted to the forces in 44 randomly displaced supercells, with Born charges found by perturbation theory with r²SCAN.", "The strongest bonds set the cubic forces' share, which says little of a loosely held atom.", "The carriers' medians are weighted by the heat that each mode carries, and that of the free path needn't be the product of the other two. These medians follow whichever modes still carry the heat, so more scattering can raise them.", "Branches are counted from the lowest at each wavevector.", "The phonons' mesh has 729 wavevectors, and a listed mode's share of the heat is that of all its equivalent wavevectors together. The modes nearest Γ also stand for the longer waves that the mesh misses, so their shares, and those of the lowest frequencies, depend on the mesh. The four-phonon rates are sampled at random, so the lifetime and share of a mode that is scattered mostly that way can be far off.", "Tunnelling between branches is in the conductivity, and is left out of the shares of the heat and of the medians.", "Wavevectors q are in the reciprocal axes of the conventional cell.", "The remaining notes are on the crystal's structure and ground state.", "The gap in r²SCAN+rVV10 is typically 20 to 30% too narrow, by our tests."], "caution": "The crystal's structure or ground state is in some doubt; see the notes after the results.", "structure": {"origin_choice": 2, "cell": {"a": 11.406}, "sites": [["Lu", "16c", 0, 0, 0], ["Mg", "8b", 0.375, 0.375, 0.375], ["Se", "32e", 0.2447, 0.2447, 0.2447]], "relaxed_in": "r²SCAN+rVV10", "starting_structure": "a calculated one from the Materials Project"}, "values": {"conductivity_W_per_m_K": 2.6, "isotopically_pure_conductivity_W_per_m_K": 2.6, "conductivity_in_100_nm_grains_W_per_m_K": 1.6, "frequency_below_which_heat_is_carried_in_100_nm_grains_cm-1": {"50%": 39, "90%": 103}, "percent_of_heat_by_the_lowest_three_branches_in_100_nm_grains": 61, "lattice_thermal_diffusivity_mm2_per_s": 1.7, "isochoric_heat_capacity_MJ_per_m3_K": 1.54, "heat_carriers": {"median_free_path_nm": 57, "median_speed_km_per_s": 1.8, "median_lifetime_ps": 27, "percent_of_heat_capacity_that_carries_half_the_heat": 0.67}, "frequency_below_which_heat_is_carried_cm-1": {"50%": 29, "90%": 74}, "percent_of_heat_by_frequency_cm-1": {"0 to 20": 20, "20 to 40": 49, "40 to 60": 13, "60 to 80": 8, "80 to 100": 2, "100 to 120": 2, "over 120": 4}, "percent_of_heat_by_branch": {"1": 21, "2": 30, "3": 23, "4": 2, "5": 1, "6": 7, "7 to 42": 16}, "modes_that_carry_the_most_heat": [{"branch": 3, "at": "q = (1/9, 1/9, 1/9)", "equivalent_wavevectors": 8, "frequency_cm-1": 23, "speed_km_per_s": 3.9, "lifetime_ps": 72, "percent_of_heat": 10.3}, {"branch": 3, "at": "q = (2/9, 0, 0)", "equivalent_wavevectors": 6, "frequency_cm-1": 23, "speed_km_per_s": 3.5, "lifetime_ps": 53, "percent_of_heat": 4.1}, {"branch": 2, "at": "q = (1/9, 1/9, 1/9)", "equivalent_wavevectors": 8, "frequency_cm-1": 10, "speed_km_per_s": 1.7, "lifetime_ps": 150, "percent_of_heat": 4.0}, {"branch": 1, "at": "q = (1/9, 1/9, 1/9)", "equivalent_wavevectors": 8, "frequency_cm-1": 10, "speed_km_per_s": 1.7, "lifetime_ps": 150, "percent_of_heat": 4.0}, {"branch": 3, "at": "q = (2/9, 2/9, 0)", "equivalent_wavevectors": 12, "frequency_cm-1": 35, "speed_km_per_s": 3.4, "lifetime_ps": 29, "percent_of_heat": 3.6}, {"branch": 3, "at": "q = (1/3, 1/9, 1/9)", "equivalent_wavevectors": 24, "frequency_cm-1": 39, "speed_km_per_s": 3.1, "lifetime_ps": 18, "percent_of_heat": 3.5}, {"branch": 1, "at": "q = (2/9, 0, 0)", "equivalent_wavevectors": 6, "frequency_cm-1": 14, "speed_km_per_s": 2.1, "lifetime_ps": 120, "percent_of_heat": 3.4}, {"branch": 2, "at": "q = (2/9, 0, 0)", "equivalent_wavevectors": 6, "frequency_cm-1": 14, "speed_km_per_s": 2.1, "lifetime_ps": 120, "percent_of_heat": 3.4}], "heat_capacity_weighted_anharmonic_linewidth_percent_of_frequency": 3.0, "cubic_forces_at_classical_thermal_displacements_percent_of_harmonic": 28, "four_phonon_percent_of_heat_carrying_phonons_scattering": 19, "tunnelling_percent_of_conductivity": 8}, "ground_state": {"method": "r²SCAN+rVV10", "program": "dft", "energy_above_hull_meV_per_atom": 0, "magnetic_order": "none"}, "notes_on_the_results": {"notes": ["The conductivity would be 24% higher without four-phonon scattering, and unchanged in the relaxation-time approximation.", "Our own correction for the longest sound waves, which phono3py's mesh samples poorly, gives 13% of the conductivity.", "The grains' walls are taken to scatter every phonon. The conductivity in grains includes 0.20 W/(m K) of tunnelling, which was calculated again with the walls' scattering added to the modes' widths.", "Tunnelling isn't calculated again for the mean values without four-phonon scattering and with one isotope of each element, but is held at 0.21 W/(m K).", "By the fitted force constants, the lowest optical mode at Γ is 44 cm⁻¹, with 69% of its kinetic energy on Lu and 31% on Se; and the lowest mode of the waves that double the cell, at L, is 32 cm⁻¹, moving the atoms mostly across the wavevector, with 57% of its kinetic energy on Lu and 42% on Se. Under 40 cm⁻¹ the fit can be off by tens of cm⁻¹, and can hide a weak instability. A mode can be low because its atoms are heavy, so these shares needn't show which atom is held most loosely.", "A separate calculation of its harmonic spectrum, by frozen waves, found no imaginary mode at its own wavevectors.", "The remaining notes are on the crystal's structure and ground state.", "Learned potentials relaxed some other structures of this formula and put them higher, and DFT didn't calculate them, so one may still be lower."]}, "run_times": {"this_property": ["Drawing of randomly displaced supercells: 1 s on 4 vCPUs (AMD EPYC).", "r²SCAN+rVV10 single point, 47 runs: from 21 s (42 atoms, 4 k-points) to 3.9 min (70 atoms, 12 k-points) on 4 vCPUs, summing to 72 min.", "r²SCAN+rVV10 single point (42 atoms, 4 k-points): 8 s on 16 vCPUs (AMD EPYC).", "r²SCAN DFPT permittivity and Born charges with their ground state (14 atoms, 4×4×4 k-mesh, further k-points of its own for the field's response): 46 s on 4 vCPUs (Intel Xeon 6975P-C).", "phono3py and FourPhonon, phonon Boltzmann transport with three-phonon scattering and randomly sampled four-phonon processes, after a fit of force constants to given forces (14 atoms, 729 three-phonon q-points): 76 s on 16 vCPUs (Intel Xeon).", "Together these used 5.3 vCPU-hours."]}}